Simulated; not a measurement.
{"series": "Al(C2H5)(CH3)* → Al(C2H5)* + CH3*, on the clean faces of conductors", "what_changes": "the face", "about": "These values are gathered from the members' own records, and the series may have further members that aren't given here. A pair of members is compared in the methods that have both. The methods disagree on it if two put it in opposite orders, each by more than any stated margin, and it's otherwise too close to tell if one is within that margin. Signs are counted likewise. A percentage is null where the mean size is within the margin. Agreement between methods doesn't show that they're right.", "quantities": [{"quantity": "the reaction's energy, in eV", "methods_and_checks": ["Plane-wave PAW DFT. rev-vdW-DF2 made the structures and vibrations, from starts that learned potentials proposed, and r²SCAN+rVV10, optB88-vdW and RPBE are single points on those structures. optB88-vdW is close kin to rev-vdW-DF2, so their agreement shows little, and RPBE has no dispersion, so it binds large fragments too weakly. A star marks what is adsorbed. Each fragment is alone in its cell on a clean face, where a film that grows is crowded and rough. Energies are electronic, with no zero-point energy unless they say so. Against 9 binding energies of H, O and small molecules on Ru, Rh and Ir, derived from measurements, the mean absolute error was 0.33 eV (29% of the mean size) in rev-vdW-DF2, 0.49 (43%) in r²SCAN+rVV10, 0.33 (29%) in optB88-vdW and 0.29 (25%) in RPBE. In rev-vdW-DF2, all of them were too strong. RPBE's error is mostly that of NH₃ and two alkanes, which it binds too weakly or not at all. In rev-vdW-DF2, 7 differences between them of over 0.2 eV (0.61 on average) were 25% off, and 100% had the right sign. So rev-vdW-DF2 missed our pass mark (0.2 eV and 25%, with differences under 50% off and 85% right in sign). Trends between faces are barely tested. No measured case had a halogen, a precursor or a large ligand, or was on Mo or a compound. In all 26 whole reactions that were checked against tabulated enthalpies (of metal halides, carbonyls and RuO₄), all four methods put the way from the gaseous precursor to the film too far uphill, by a mean 1.6 to 1.9 eV a molecule (47% to 57% of the mean size). Their spread doesn't show this error, and how it's shared among the steps is unknown."], "members": [{"member": "Al₃Ta(110)", "rev-vdW-DF2": 0.28, "r²SCAN+rVV10": 0.34, "optB88-vdW": 0.28, "RPBE": 0.16}, {"member": "Al₃Ti(110)", "rev-vdW-DF2": 0.08, "r²SCAN+rVV10": 0.1, "optB88-vdW": 0.08, "RPBE": -0.05}, {"member": "D0₂₃-ZrAl₃(110)", "rev-vdW-DF2": -0.17, "r²SCAN+rVV10": -0.23, "optB88-vdW": -0.15, "RPBE": -0.29}], "agreement": {"margin": 0.05, "all methods but RPBE": {"on_each_member's_sign": {"agree": 3, "disagree": 0}, "on_each_pair's_order": {"agree": 3, "disagree": 0}}, "all methods": {"on_each_member's_sign": {"agree": 2, "disagree": 0, "too_close_to_tell": 1}, "on_each_pair's_order": {"agree": 3, "disagree": 0}}, "r²SCAN+rVV10 against rev-vdW-DF2": {"on_each_member's_sign": {"agree": 3, "disagree": 0}, "on_each_pair's_order": {"agree": 3, "disagree": 0}, "mean_difference": 0.00667, "mean_absolute_difference_as_percent_of_the_mean_size": 26.4, "mean_absolute_difference_in_changes_between_members_as_percent_of_their_mean_size": 26.7}, "optB88-vdW against rev-vdW-DF2": {"on_each_member's_sign": {"agree": 3, "disagree": 0}, "on_each_pair's_order": {"agree": 3, "disagree": 0}, "mean_difference": 0.00667, "mean_absolute_difference_as_percent_of_the_mean_size": 3.8, "mean_absolute_difference_in_changes_between_members_as_percent_of_their_mean_size": 4.4}, "RPBE against rev-vdW-DF2": {"on_each_member's_sign": {"agree": 2, "disagree": 0, "too_close_to_tell": 1}, "on_each_pair's_order": {"agree": 3, "disagree": 0}, "mean_difference": -0.123, "mean_absolute_difference_as_percent_of_the_mean_size": 69.8, "mean_absolute_difference_in_changes_between_members_as_percent_of_their_mean_size": 2.2}}}, {"quantity": "the barrier, as the rise from the reactants to the highest of them, the top and the products, in eV", "methods_and_checks": ["Plane-wave PAW DFT. rev-vdW-DF2 made the structures and vibrations, from starts that learned potentials proposed, and r²SCAN+rVV10, optB88-vdW and RPBE are single points on those structures. optB88-vdW is close kin to rev-vdW-DF2, so their agreement shows little, and RPBE has no dispersion, so it binds large fragments too weakly. A star marks what is adsorbed. Each fragment is alone in its cell on a clean face, where a film that grows is crowded and rough. Energies are electronic, with no zero-point energy unless they say so. Against 15 barriers of small molecules on Ru, Rh, Ir and NiAl, derived from measurements (three are those of functionals that match molecular beams, one of them RPBE), the mean absolute error was 0.41 eV (46% of the mean size) in rev-vdW-DF2, 0.50 (55%) in r²SCAN+rVV10, 0.35 (39%) in optB88-vdW and 0.16 (18%) in RPBE. On average rev-vdW-DF2 put the 7 from the gas 0.56 eV (77%) too low, the 5 splittings on the surface 0.29 eV (31%) too low and the 3 recombinations 0.28 eV (22%) too high. In rev-vdW-DF2, 29 differences between them of over 0.2 eV (0.87 on average) were 58% off, and 86% had the right sign. So rev-vdW-DF2 missed our pass mark (0.2 eV and 25%, with differences under 50% off and 85% right in sign). RPBE met it. Trends between faces are barely tested. No measured case had a halogen, a precursor or a large ligand, or was on Mo or a silicide. In all 26 whole reactions that were checked against tabulated enthalpies (of metal halides, carbonyls and RuO₄), all four methods put the way from the gaseous precursor to the film too far uphill, by a mean 1.6 to 1.9 eV a molecule (47% to 57% of the mean size). Their spread doesn't show this error, and how it's shared among the steps is unknown."], "members": [{"member": "Al₃Ta(110)", "note": "On a rigid slab the saddle has no imaginary mode, so its lowest one is left out of the rates.", "rev-vdW-DF2": 0.36, "r²SCAN+rVV10": 0.38, "optB88-vdW": 0.36, "RPBE": 0.32}, {"member": "Al₃Ti(110)", "note": "On the lowest proposed path DFT found no saddle, and its start relaxed straight to the products.", "rev-vdW-DF2": 0.08, "r²SCAN+rVV10": 0.1, "optB88-vdW": 0.08, "RPBE": 0.04}, {"member": "D0₂₃-ZrAl₃(110)", "rev-vdW-DF2": 0.0, "r²SCAN+rVV10": 0.0, "optB88-vdW": 0.01, "RPBE": 0.0}], "agreement": {"margin": 0.05, "all methods but RPBE": {"on_each_member's_sign": {"agree": 2, "disagree": 0, "too_close_to_tell": 1}, "on_each_pair's_order": {"agree": 3, "disagree": 0}}, "all methods": {"on_each_member's_sign": {"agree": 1, "disagree": 0, "too_close_to_tell": 2}, "on_each_pair's_order": {"agree": 2, "disagree": 0, "too_close_to_tell": 1}}, "r²SCAN+rVV10 against rev-vdW-DF2": {"on_each_member's_sign": {"agree": 2, "disagree": 0, "too_close_to_tell": 1}, "on_each_pair's_order": {"agree": 3, "disagree": 0}, "mean_difference": 0.0133, "mean_absolute_difference_as_percent_of_the_mean_size": 9.1, "mean_absolute_difference_in_changes_between_members_as_percent_of_their_mean_size": 5.6}, "optB88-vdW against rev-vdW-DF2": {"on_each_member's_sign": {"agree": 2, "disagree": 0, "too_close_to_tell": 1}, "on_each_pair's_order": {"agree": 3, "disagree": 0}, "mean_difference": 0.00333, "mean_absolute_difference_as_percent_of_the_mean_size": 2.3, "mean_absolute_difference_in_changes_between_members_as_percent_of_their_mean_size": 2.8}, "RPBE against rev-vdW-DF2": {"on_each_member's_sign": {"agree": 1, "disagree": 0, "too_close_to_tell": 2}, "on_each_pair's_order": {"agree": 2, "disagree": 0, "too_close_to_tell": 1}, "mean_difference": -0.0267, "mean_absolute_difference_as_percent_of_the_mean_size": 18.2, "mean_absolute_difference_in_changes_between_members_as_percent_of_their_mean_size": 11.1}}}]}